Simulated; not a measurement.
{"formula": "Cu2MgTiS4", "space_group": "I-42m", "property": "point defect", "of": {"defect": "Li on Mg's site"}, "method": {"name": "HSE06 supercell at one k-point, with the atoms held where r²SCAN left them after a search in PBEsol, and corrected for its size", "program": "VASP 6.6.1, with our DFT code for the band gap and the permittivities, and pydefect 0.10.1 for the correction"}, "notes": ["Charges from +1 to −1 were calculated, in a supercell of 48 atoms whose images lie 10.1 Å apart. There, at one mean-value k-point, away from Γ, VASP relaxed ten defect structures with PBEsol, and then, with r²SCAN, the best at each charge that the defect held. A relaxation stops, often at its first step in the second functional, once it is predicted to gain under 4 meV more in the first or 8 meV in the second, and that gain is counted. One that runs out of steps may have up to 50 meV left. The size correction (after Kumagai and Oba) uses a static permittivity of 11.0 to 13.0 by axis.", "Only the nearest neighbours are listed, so longer bonds may be left out.", "The remaining notes are on the crystal's structure and ground state.", "r²SCAN puts Cu's and Ag's filled d levels too high, so such a compound's gap is typically 0.6 to 1.1 eV too narrow, and can close."], "caution": "Some of these results are doubtful; see the notes after them.", "structure": {"cell": {"a": 5.466, "c": 10.481}, "sites": [["Cu", "4d", 0, 0.5, 0.25], ["Mg", "2a", 0, 0, 0], ["Ti", "2b", 0, 0, 0.5], ["S", "8i", 0.2373, 0.2373, 0.3694]], "relaxed_in": "r²SCAN", "starting_structure": "a calculated one from the Alexandria database"}, "values": {"host_band_gap_eV": 1.95, "stable_charges": [0, -1], "transition_levels": [{"charges": "0/-1", "above_valence_band_eV": null, "below_conduction_band_eV": null}]}, "ground_state": {"method": "r²SCAN", "program": "our DFT code", "energy_above_hull_meV_per_atom": 45, "magnetic_order": "none"}, "notes_on_the_results": {"notes": ["VASP then ran HSE06 on three of the defect's structures and on the perfect cell, with the atoms held. Those are the states that were stable in r²SCAN or might become so, and the hybrid hasn't tested any other charge. The valence-band top is the perfect cell's highest level, moved by r²SCAN's step from its k-point to the true top, and the gap of 1.9 eV is HSE06's by our DFT code.", "A carrier is widely spread in the hybrid. In so small a cell its exchange with itself and the size correction then make its level too deep, so that isn't settled. In our tests such acceptors came out 0.15 to 0.35 eV deeper than measured.", "As the Fermi level rises through the gap, the defect's charge goes from 0 to −1. (0/−1) isn't settled, and came out 0.26 eV above the valence-band top and 1.69 eV below the conduction-band bottom. No positive state was found to be stable in the gap.", "Counting from the valence-band top, the study from r²SCAN's energies, in the same gap, has (0/−1) shallow, about 0.16 eV from the valence-band top by a hydrogen-like model.", "At a charge of −1, it has 4 S at 2.43 Å, where Mg had 4 S at 2.45 Å. At a charge of 0, with one unpaired electron, it has 4 S at 2.44 Å, where Mg had 4 S at 2.45 Å.", "At a charge of 0 a carrier has a wide orbital, which in so small a cell gains up to 0.14 eV too much by exchange with itself, so it may be bound that much less."], "on_the_method": {"known_error": "Only two deep acceptors' levels were checked, which were 0.06 and 0.13 eV deeper than measured."}}, "run_times": {"this_property": ["Our DFT code, r²SCAN single point (8 atoms, 75 k-points): 9 s on 4 vCPUs (Intel Xeon).", "Our DFT code, HSE06 single point with band energies (8 atoms, 5×5×5 k-mesh, bands at 4 k-points): 45 s on 16 vCPUs (AMD EPYC).", "Our DFT code, r²SCAN single point with band energies (8 atoms, 147 k-points, bands at 4 k-points): 10 s on 4 vCPUs (Intel Xeon).", "Our DFT code, r²SCAN DFPT Γ-point phonons, permittivity and Born charges with their ground state (8 atoms, 147 k-points, further k-points of its own for the field's response): 55 s on 16 vCPUs (Intel Xeon).", "pydefect, finite-size charge corrections, 11 runs: 2 s each on 4 vCPUs (AMD EPYC), summing to 22 s.", "Its runs, timed or not, include those on the perfect crystal, and the semilocal search for the defect's structures."]}}